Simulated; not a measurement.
{"formula": "C3H10Mn2N2Se2", "space_group": "Cmc2_1", "property": "effective masses", "method": {"name": "r²SCAN+rVV10 without spin–orbit coupling or phonons, as the bare bands' conductivity masses, averaged over each edge's carriers at 300 K", "program": "The DFT code and BoltzTraP2 26.3.1", "known_error": "We have no test on magnets or on bands as narrow as its holes', whose masses depend strongly on the functional, and whose real carriers often hop as small polarons."}, "notes": ["A carrier's mass is the harmonic mean over directions.", "The distance to the next band is the least at one k-point, among the states within 0.1 eV of the edge.", "The moments are held in their order, which a real crystal may have lost at 300 K. Another order, even of nearly the same energy, can halve or double a heavy mass.", "Values are capped at 50 mₑ. A heavier mass is only rough, and the interpolation's noise can make it far too light.", "Coordinates of k are in the reciprocal axes of the conventional cell.", "The remaining notes are on the crystal's structure and ground state.", "Without a U, the gap in r²SCAN+rVV10 of a compound with moments on an open d shell can be several times too narrow.", "r²SCAN+rVV10 can choose the wrong magnetic order, or give one to a crystal that really has none."], "caution": "The crystal's structure or ground state is in some doubt; see the notes after the results.", "structure": {"cell": {"a": 20.244, "b": 6.594, "c": 6.54}, "sites": [["N", "8b", 0.1247, 0.1946, 0], ["H", "4a", 0, 0.0116, 0.0043], ["H", "4a", 0, 0.2136, 0.182], ["H", "8b", 0.0608, 0.4311, 0.93], ["H", "8b", 0.0611, 0.231, 0.7531], ["H", "8b", 0.1293, 0.0405, -0.0137], ["H", "8b", 0.1278, 0.2256, 0.1532], ["Mn", "8b", 0.2101, 0.3426, 0.8643], ["C", "4a", 0, 0.1775, 0.0181], ["C", "8b", 0.0614, 0.2655, 0.9168], ["Se", "8b", 0.184, 0.3026, 0.4881]], "relaxed_in": "r²SCAN+rVV10", "starting_structure": "a measured one from the Crystallography Open Database"}, "values": {"electron_mass_mₑ": 2.7, "electron_masses_by_direction_mₑ": {"along c": 1.3, "along b": 3.1, "along a": "over 50"}, "electron_density_of_states_mass_mₑ": 3.9, "effective_density_of_conduction_states_at_300_K_per_cm3": 1.9e+20, "conduction_bottom_at": "zone-boundary point k = (1, 0, 0)", "distance_to_the_next_conduction_band_of_its_spin_eV": 0.24, "hole_mass_mₑ": 8.9, "hole_masses_by_direction_mₑ": {"along c": 4.0, "along b": 12, "along a": "over 50"}, "hole_density_of_states_mass_mₑ": 15, "effective_density_of_valence_states_at_300_K_per_cm3": 1.5e+21, "valence_top_at": "zone-boundary point k = (1, 0, 0)", "distance_to_the_next_valence_band_of_its_spin_eV": 0.0}, "ground_state": {"method": "r²SCAN+rVV10", "program": "dft", "energy_above_hull_meV_per_atom": 57, "magnetic_order": "antiferromagnetic"}, "notes_on_the_results": {"notes": ["Electrons, whose edge lies at the zone-boundary point k = (1, 0, 0): 1.26 mₑ along c, 3.15 along b and 6200 along a, with a harmonic mean of 2.71. Their density-of-states mass, with all bands and valleys, is 3.89 mₑ. At the edge's own wavevector, the next band of its spin lies 0.44 eV higher. Among the states within 0.1 eV of the edge, that vertical distance falls to about 0.24 eV.", "Holes, whose edge lies at the zone-boundary point k = (1, 0, 0): 3.98 mₑ along c, 11.7 along b and 950 along a, with a harmonic mean of 8.89. Their density-of-states mass, with all bands and valleys, is 15.3 mₑ. Two bands of one spin meet at the edge.", "The remaining notes are on the crystal's structure and ground state.", "A non-collinear magnetic order, of which none was calculated, is likely to be lower."]}, "run_times": {"this_property": ["r²SCAN+rVV10 single point with band energies, 6 runs (38 atoms, 120 k-points, spin-polarised): from 47 s (bands at 1 k-point) to 2.9 min (bands at 320 k-points) on 16 vCPUs (AMD EPYC), summing to 12 min.", "BoltzTraP2, band interpolation and Boltzmann transport (38 atoms, 16 bands, 416 irreducible k-points): 5 s on 4 vCPUs (AMD EPYC).", "Together these used 3.3 vCPU-hours."]}}